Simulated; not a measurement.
{"formula": "VCrAs4", "space_group": "Cm", "property": "electric field gradients and quadrupole couplings", "method": {"name": "r²SCAN", "program": "dft", "known_error": "In our tests on 74 crystals, none a known magnet or with a U, 83 quadrupole couplings lay typically 10% from the measured ones, but small ones can be far off, and in four salts with nearly degenerate d orbitals Fe's Mössbauer splittings were mostly 1.6 to 3 times too large."}, "notes": ["The gradients are for atoms at rest. Vzz is the tensor's principal value of largest size. A coupling is the size of eQVzz/h, for the isotope's tabulated quadrupole moment Q (Stone, IAEA, INDC(NDS)-0833, 2021). A site's number counts its element's sites in the structure's order.", "The remaining notes are on the crystal's structure and ground state.", "r²SCAN puts the magnetic metals Cr, Fe and Co too low in energy beside many of their compounds, so one that has been made can seem unstable, most of all where that element is among its competing phases.", "A non-collinear magnetic order, of which none was calculated, may be lower.", "r²SCAN can give a metal moments that are too large, or that the real one lacks, and can choose the wrong order."], "caution": "Some of these results are doubtful; see the notes after them.", "structure": {"cell": {"a": 8.997, "b": 3.337, "c": 7.46, "beta": 120.05}, "sites": [["V", "2a", 0, 0, 0], ["Cr", "2a", 0.3138, 0, 0.3974], ["As", "2a", 0.0054, 0, 0.6597], ["As", "2a", 0.3017, 0, 0.7314], ["As", "2a", 0.5574, 0, 0.2928], ["As", "2a", 0.7484, 0, 0.0895]], "relaxed_in": "r²SCAN", "starting_structure": "a calculated one from the Open Quantum Materials Database"}, "values": {"sites": {"V": {"Vzz_1e21_V_per_m2": 2.68, "asymmetry": 0.38, "isotope": "51V", "quadrupole_coupling_size_MHz": 3.38, "highest_NQR_line_MHz": 0.713}, "Cr": {"Vzz_1e21_V_per_m2": -2.53, "asymmetry": 0.31, "isotope": "53Cr", "quadrupole_coupling_size_MHz": 9.16, "highest_NQR_line_MHz": 4.65}, "As1": {"Vzz_1e21_V_per_m2": -16.0, "asymmetry": 0.78, "isotope": "75As", "quadrupole_coupling_size_MHz": 120, "highest_NQR_line_MHz": 66.1}, "As2": {"Vzz_1e21_V_per_m2": -14.4, "asymmetry": 0.96, "isotope": "75As", "quadrupole_coupling_size_MHz": 108, "highest_NQR_line_MHz": 61.8}, "As3": {"Vzz_1e21_V_per_m2": 10.4, "asymmetry": 0.55, "isotope": "75As", "quadrupole_coupling_size_MHz": 78.4, "highest_NQR_line_MHz": 41.1}, "As4": {"Vzz_1e21_V_per_m2": -4.77, "asymmetry": 0.19, "isotope": "75As", "quadrupole_coupling_size_MHz": 35.8, "highest_NQR_line_MHz": 18.0}}}, "ground_state": {"method": "r²SCAN", "program": "dft", "energy_above_hull_meV_per_atom": 105, "magnetic_order": "antiferromagnetic"}, "notes_on_the_results": {"notes": ["By Löwdin's projections, As1's p orbital along the axis of Vzz holds 1.30 electrons, and the two across it 1.06 each on average; As2's p orbital along the axis of Vzz holds 1.29 electrons, and the two across it 1.06 each on average; As3's p orbital along the axis of Vzz holds 1.08 electrons, and the two across it 1.20 each on average. These counts move charge from anions to cations, so they compare only between sites with like neighbours, and to about 0.03 electron. In our tests such counts followed large changes of a gradient, but not always those of about 10%.", "At V and Cr, a coarser mesh of k-points may change the gradient by up to a quarter, or by 0.04 × 10²¹ V/m² where it is small.", "The gradients are those of the magnetic state, whose order, uneven filling of the orbitals or slight distortion can give a site a gradient or an asymmetry that the structure's symmetry forbids. Where it makes a site's atoms differ, the largest is given. Vzz runs from −16.0 to +15.4 at As1, from −6.9 to +10.4 at As3, from −4.77 to +4.17 at As4 and from −2.53 to −2.23 at Cr. An NQR line leaves out the hyperfine field of that order, which would split it.", "Where the asymmetry is near 1, Vzz's sign and axis say little.", "The remaining notes are on the crystal's structure and ground state.", "In its magnetic order, a distortion shifts atoms by up to 0.08 Å, which is averaged out in the structure that is given."]}, "run_times": {"this_property": ["r²SCAN single point with electric field gradients (24 atoms, 540 k-points, spin-polarised): 5.6 min on 32 vCPUs (AMD EPYC).", "r²SCAN single point with electric field gradients (24 atoms, 270 k-points, spin-polarised): 8.1 min on 16 vCPUs (AMD EPYC).", "r²SCAN single point (24 atoms, 288 k-points, spin-polarised): 7.1 min on 16 vCPUs (AMD EPYC).", "Together these used 7.1 vCPU-hours."]}}